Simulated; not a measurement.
{"formula": "Sr3PdIrO6", "space_group": "C2/c", "property": "band gap and magnetic moments under pressure", "method": {"name": "r²SCAN, from cells of slightly less and more volume with the shape and atoms relaxed, at 0 K", "program": "The DFT code (and the DFT code for the ground state's spin–orbit coupling)", "known_error": "In our tests of r²SCAN on nine mostly stiff crystals without moments, the gap's dE/d ln V was on average 1.0 eV from the measured one and its dE/dP 7 meV per GPa, though a soft crystal's error per GPa can be many times that, and those tests say nothing of a magnet's slopes."}, "notes": ["The slopes leave out spin–orbit coupling, which can change them.", "The remaining notes are on the crystal's structure and ground state.", "The magnetic orders were compared without spin–orbit coupling, which is strong on Ir, and can change which is lowest.", "r²SCAN can choose the wrong magnetic order, or give one to a crystal that really has none."], "caution": "Some of these results are doubtful; see the notes after them.", "values": {"gap_slope_with_pressure_meV_per_GPa": -1.9, "gap_slope_with_log_volume_eV": 0.21, "least_direct_gap_slope_with_log_volume_eV": 0.21, "log_moment_slope_with_log_volume": 0.18, "hydrostatic_bulk_modulus_GPa": 110}, "structure": {"cell": {"a": 9.442, "b": 9.793, "c": 6.757, "beta": 90.35}, "sites": [["Sr", "4e", 0, 0.5978, 0.25], ["Sr", "8f", 0.1843, 0.0763, 0.6249], ["Pd", "4e", 0, 0.1804, 0.25], ["Ir", "4c", 0.25, 0.25, 0], ["O", "8f", 0.0564, 0.1652, 0.9584], ["O", "8f", 0.153, 0.4269, 0.0658], ["O", "8f", 0.2163, 0.1801, 0.2812]], "relaxed_in": "r²SCAN", "starting_structure": "a guess, made by putting other elements into another crystal's structure, and relaxing or resizing it with learned potentials"}, "ground_state": {"method": "r²SCAN", "program": "The DFT code, and the DFT code for spin–orbit coupling, in r²SCAN's locally collinear form", "energy_above_hull_meV_per_atom": 7, "band_gap_eV": 0.32, "band_gap_with_spin_orbit_eV": 0.32, "magnetic_order": "antiferromagnetic"}, "notes_on_the_results": {"notes": ["With 1% less and more volume (steps of 0.01 in ln V), and the shape and atoms relaxed, in the same magnetic order, the pressure changes by +1.12 and −1.07 GPa, which is a bulk modulus of 110 GPa. Each 1% of volume changes a by 0.32%, b by 0.41% and c by 0.27%, and the angles too.", "The r²SCAN gap changes by −2 meV when squeezed and by +2 meV when stretched, so dE/d ln V is 0.21 eV and dE/dP is −1.9 meV per GPa.", "The gap stays direct, so the least direct gap has nearly the same slope.", "The integral of the spin density's size, which is 0.10 μB per atom, changes by −0.19% when squeezed and by +0.18% when stretched, so d ln m/d ln V is 0.18.", "A slope of under 1 eV in the volume is within the method's error, so even its sign is unsure.", "The remaining notes are on the crystal's structure and ground state.", "Without a U, the gap in r²SCAN of a compound with moments on an open d shell can be several times too narrow.", "Spin–orbit coupling takes the ground state's largest spin moment from 0.46 to 0.25 μB.", "The two runs' gaps are 0.32 eV with the coupling and 0.33 eV without it. The gap with the coupling is given as it stands, so its difference from the ground state's own gap includes the change of PAW data. With the coupling, single spins ended up to 30° from their starting order and axis, so its changes include that.", "With spin–orbit coupling, Ir's spin density can point many ways within each atom, and r²SCAN has no unique form for that. The run with it takes the locally collinear form, which follows the spin's direction at each point. The gap and Ir's spin can depend strongly on that choice, and on the code. The projected form, which is the DFT code's default and takes only the spin along one axis, tends to give narrower gaps, and the multicollinear form wider ones. None is known to be the most accurate."]}, "run_times": {"this_property": ["r²SCAN relaxation in a fixed cell, 7 runs (22 atoms, 128 k-points, spin-polarised): from 42 s (2 steps) to 1.8 min (5 steps) on 16 vCPUs (AMD EPYC), summing to 8.4 min.", "r²SCAN single point with band energies, 3 runs (22 atoms, 128 k-points, bands at 76 k-points, spin-polarised): 36 to 47 s each on 16 vCPUs (AMD EPYC), summing to 2.1 min.", "Together these used 2.8 vCPU-hours."]}}